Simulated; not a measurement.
{"formula": "Ga8As7P", "space_group": "F-43m", "property": "point defect", "of": {"defect": "P on Ga's site", "site": ["Ga", "16e", 0.1251, 0.1251, 0.1251]}, "method": {"name": "DD-RSH-CAM supercell at one k-point, with the atoms held where r²SCAN left them after a search in PBEsol, and corrected for its size", "program": "VASP 6.6.1, with our DFT code for the band gap and the permittivities, and pydefect 0.10.1 for the correction", "known_error": "This sort of defect wasn't checked systematically, but donors' levels deeper than 0.1 eV were 0.4 eV from measured ones on average, and anion vacancies' 0.2 eV."}, "notes": ["Only the nearest neighbours are listed, so longer bonds may be left out.", "The remaining notes are on the crystal's structure and ground state.", "The gap in r²SCAN is typically 20 to 30% too narrow, by our tests."], "caution": "Some of these results are doubtful; see the notes after them.", "values": {"host_band_gap_eV": 1.63, "stable_charges": [2, 1, 0], "further_charges_may_be_stable": true, "transition_levels": [{"charges": "+2/+1", "above_valence_band_eV": 0.71, "below_conduction_band_eV": 0.92}, {"charges": "+1/0", "above_valence_band_eV": 0.99, "below_conduction_band_eV": 0.64}]}, "structure": {"cell": {"a": 11.278}, "sites": [["Ga", "16e", 0.1251, 0.1251, 0.1251], ["Ga", "16e", 0.6227, 0.6227, 0.6227], ["As", "4a", 0, 0, 0], ["As", "24g", -0.0001, 0.25, 0.25], ["P", "4b", 0.5, 0.5, 0.5]], "relaxed_in": "r²SCAN", "starting_structure": "an ordered model of a disordered alloy, made by putting other elements into a structure from the Materials Project or the Crystallography Open Database and relaxing it with the learned potential PET-OMat"}, "ground_state": {"method": "r²SCAN", "program": "our DFT code", "energy_above_hull_meV_per_atom": 3, "magnetic_order": "none"}, "notes_on_the_results": {"notes": ["Charges from +2 to 0 were calculated, in a supercell of 64 atoms whose images lie 11.3 Å apart. There, at one mean-value k-point, away from Γ, VASP relaxed nine defect structures with PBEsol, and then, with r²SCAN, the best at each charge that the defect held. A relaxation stops, often at its first step in the second functional, once it is predicted to gain under 4 meV more in the first or 8 meV in the second, and that gain is counted. One that runs out of steps may have up to 50 meV left. The size correction (after Kumagai and Oba) uses a static permittivity of 13.2. Of two sites it is on the one that is lowest at a charge of +2, by 0.25 eV in PBEsol. Its other charges were started only there, and on another site its levels may differ.", "VASP then ran DD-RSH-CAM on three of the defect's structures and on the perfect cell, with the atoms held. Those are the states that were stable in r²SCAN or might become so, and the hybrid hasn't tested any other charge. The valence-band top is the perfect cell's highest level, moved by r²SCAN's step from its k-point to the true top, and the gap of 1.6 eV is DD-RSH-CAM's by our DFT code. DD-RSH-CAM's share of exact exchange falls from 100% at short range to 9% at long range, which is the inverse of the crystal's electronic permittivity, and is half way between at 0.4 Å.", "As the Fermi level rises through the gap, the defect's charge goes from +2 to +1, then 0. (+2/+1) lies 0.71 eV above the valence-band top and 0.92 eV below the conduction-band bottom. (+1/0) lies 0.99 eV above the valence-band top and 0.64 eV below the conduction-band bottom. No negative state was found to be stable in the gap.", "Counting from the valence-band top, the study from r²SCAN's energies, in HSE06's gap of 1.5 eV, has (+2/+1) at 0.54 eV; (+1/0) at 0.86 eV. That puts (+2/+1) 0.95 eV and (+1/0) 0.64 eV below HSE06's conduction-band bottom.", "At a charge of +2, it has 4 As at 2.38 Å, where Ga had 4 As at 2.44 Å. At a charge of +1, with one unpaired electron and 65% of the atoms' spin on one P and three As, it has 4 As at 2.39 to 2.43 Å, where Ga had 4 As at 2.44 Å. At a charge of 0, it has 4 As at 2.44 to 2.49 Å, where Ga had 4 As at 2.44 Å.", "No run was made at a negative charge, since the search stops where PBEsol shows no level of the defect's own for more electrons, so such a state isn't ruled out."]}, "run_times": {"this_property": ["Our DFT code, r²SCAN DFPT permittivity and Born charges with their ground state (16 atoms, 4×4×4 k-mesh, 7×7×7 k-mesh for the density and further k-points of its own for the field's response): 45 s on 16 vCPUs (AMD EPYC).", "Our DFT code, RPA@r²SCAN dielectric matrix at one q-point with its ground state (16 atoms, 1 k-point, 1,496 empty bands, 150 eV screening cutoff): 26 s on 16 vCPUs (AMD EPYC).", "Our DFT code, DD-RSH-CAM single point (16 atoms, 4×4×4 k-mesh): 71 s on 16 vCPUs (AMD EPYC).", "Our DFT code, r²SCAN single point (16 atoms, 3×3×3 k-mesh): 8 s on 4 vCPUs (AMD EPYC).", "Our DFT code, HSE06 single point (16 atoms, 4×4×4 k-mesh): 50 s on 16 vCPUs (AMD EPYC).", "Our DFT code, r²SCAN single point with band energies (16 atoms, 4×4×4 k-mesh, bands at 4 k-points): 12 s on 4 vCPUs (AMD EPYC).", "Our DFT code, r²SCAN DFPT Γ-point phonons, permittivity and Born charges with their ground state (16 atoms, 4×4×4 k-mesh, 7×7×7 k-mesh for the density and further k-points of its own for the field's response): 97 s on 16 vCPUs (AMD EPYC).", "pydefect, finite-size charge corrections, 9 runs: 2 to 3 s each on 4 vCPUs, summing to 23 s.", "Its runs, timed or not, include those on the perfect crystal, and the semilocal search for the defect's structures."]}}